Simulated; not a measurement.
{"formula": "Ti2O3", "space_group": "R-3c", "property": "relaxed structure and ground state", "method": {"name": "LAK", "program": "VASP 6.6.1", "in_general": "The crystal is relaxed with density functional theory in VASP, a plane-wave PAW code, using LAK, a meta-GGA functional, with spin. DFT starts from a learned potential's guess (PET-MAD or PET-OMat) where that lies near the starting structure, and from the starting structure too where the guess goes far. A few collinear magnetic orders are tried wherever a moment survives, and the relaxation keeps the starting symmetry unless such an order lowers it. All this is at 0 K, for perfectly ordered crystals, without zero-point energy, spin–orbit coupling, a Hubbard U or long-range dispersion forces. VASP gives the energies, forces and stresses, and our own optimiser moves the atoms and the cell, with the stress corrected for the finite cutoff.", "caveats": ["The ground state's runs didn't search the filling of the open d or f shell, so a state of lower energy, perhaps with a gap, may have been missed."]}, "structure": {"cell": {"a": 5.162, "c": 13.794}, "sites": [["Ti", "12c", 0, 0, 0.1552], ["O", "18e", 0.3142, 0, 0.25]], "relaxed_in": "LAK", "starting_structure": "a measured one from the Crystallography Open Database", "before_relaxation": {"space_group": "R-3c", "cell": {"a": 5.149, "c": 13.642}, "sites": [["Ti", "12c", 0, 0, 0.155], ["O", "18e", 0.317, 0, 0.25]]}}, "values": {"volume_Å3_per_atom": 10.61, "density_g_per_cm3": 4.5, "formation_energy_eV_per_atom": -3.157, "band_gap_eV": 0.0, "magnetic_order": "antiferromagnetic", "net_spin_moment_μB_per_formula_unit": 0.0, "largest_atomic_spin_moment_μB": 0.3}, "measured": ["Measured at an unlisted temperature: a = 5.149 Å and c = 13.642 Å (Zeitschrift für Kristallographie 117, 235, 1962; COD 9008082). The relaxed volume is 1.6% larger. In the measured cell, the relaxed fractional coordinates put every atom within 0.02 Å of its measured place."], "notes_on_the_results": {"notes": ["Relaxed Ti₂O₃: space group R-3c, 10 atoms in the primitive cell, 10.61 Å³ per atom, 4.50 g/cm³", "Neighbours: Ti has 6 O (3 at 2.03 and 3 at 2.08 Å) [TiO₆ octahedron, angles 85 to 98°]. O has 4 Ti (2 at 2.03 and 2 at 2.08 Å). The shortest Ti–Ti distance is 2.62 Å.", "Formation energy: −3.157 eV per atom, from ω-Ti (space group P6/mmm, ferrimagnetic in LAK, unlike the real metal; LAK puts this form 16 meV per atom lower than hcp Ti) and O₂ molecules.", "Magnetism: undecided, since the lowest states are too close to rank with confidence. The results here are for one of them, which is antiferromagnetic, with no net moment. Spins are opposed in all of the Ti–Ti pairs at 2.62 Å and in 1/3 at 3.00 Å. The moments within atomic spheres, whose radii are about 0.4 of each atom's shortest bond and so grow with it, are Ti ±0.30 μB.", "This is the lowest state found from ten collinear starts. On the structure relaxed from parallel spins, rougher runs with fewer k-points give the states these energies in meV per Ti, by the share of Ti–Ti pairs that are opposed: this order (all at 2.58 Å, 1/3 at 2.99 Å and 2/3 at 3.76 Å), −2.3; all at 2.58 Å, 2/3 at 2.99 Å and 1/3 at 3.76 Å, −1.5; no moments, 0. With each relaxed and with the full k-points, this state lies 3.2 meV per Ti below the state without moments.", "This order strains the crystal by up to 0.2%, which is averaged out in the structure above.", "Band gap (LAK): none, as the valence and conduction bands overlap, by at least 0.17 eV. The density of states at the Fermi level, averaged over about 0.1 eV, is 0.11 per eV per atom."]}, "run_times": {"this_calculation": ["VASP, LAK single point, 9 runs (10 atoms): from 82 s (128 k-points, light settings) to 4.8 min (448 k-points) on 4 vCPUs, summing to 26 min.", "VASP, LAK single point, 5 runs (20 atoms, spin-polarised): from 5.3 min (64 k-points, light settings) to 23 min (224 k-points) on 16 vCPUs, summing to 46 min.", "The learned potential PET-OMat, finite-difference Hessian to precondition DFT's relaxation, 3 runs: from 9 s (20 atoms) to 13 s (10 atoms) on 4 vCPUs (AMD EPYC), summing to 32 s.", "VASP, LAK relaxation, 2 runs: 3.1 min (10 atoms, 6×6×6 k-mesh, 4 steps) and 44 min (20 atoms, 96 k-points, spin-polarised, 5 steps) on 16 vCPUs (AMD EPYC).", "VASP, LAK relaxation (20 atoms, 224 k-points, spin-polarised, 3 steps): 52 min on 32 vCPUs (AMD EPYC).", "VASP, LAK single point with band energies (20 atoms, 224 k-points, bands at 236 k-points, spin-polarised): 49 min on 32 vCPUs (AMD EPYC).", "Together these used 81 vCPU-hours."]}}